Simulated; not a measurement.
{"formula": "C6H7ClN4O2", "space_group": "C2/c", "property": "Bader charges", "method": {"name": "r²SCAN+rVV10, with Bader's analysis of the density", "program": "our DFT code", "known_error": "In our tests on over 100 crystals, our DFT code's and VASP's mean charges of an element differed by 0.01 e in the median, and by about 0.3 e at most, in perchlorates, where our DFT code's match a calculation with all the electrons."}, "notes": ["Sites are numbered by element in the order of the structure's list, and are given only where an element's atoms differ by 0.05 e or more.", "A Bader charge is not an oxidation state: in a salt it's usually smaller, and in an alloy it also counts how the atoms share the space.", "Our own script averages the atoms' charges, and gives any maximum of the density on a bond between two like atoms of a non-metal or metalloid to those atoms.", "The remaining notes are on the crystal's structure and ground state.", "In a crystal of molecules, the gap in r²SCAN+rVV10 was typically 35 to 45% narrower than by G₀W₀ in our tests."], "values": {"mean_charges_e": {"C": 0.68, "H": 0.08, "O": -0.51, "N": -0.88, "Cl": -0.14}, "charges_of_unlike_sites_e": {"C1": 1.62, "C2": 0.67, "C3": 0.82, "C4": 0.32, "C5": 0.33, "C6": 0.31, "H1": 0.15, "H2": 0.06, "H3": 0.08, "H4": 0.09, "H5": 0.07, "H6": 0.08, "H7": 0.06, "N1": -1.26, "N2": -1.27, "N3": -1.28, "N4": 0.31}, "mean_basin_volumes_Å3": {"C": 7.8, "H": 5.7, "O": 15.3, "N": 12.2, "Cl": 26.0}}, "structure": {"cell": {"a": 19.561, "b": 3.655, "c": 23.671, "beta": 113.73}, "sites": [["C", "8f", 0.0232, 0.102, 0.3882], ["C", "8f", 0.0541, 0.227, 0.064], ["C", "8f", 0.0993, 0.0627, 0.6625], ["C", "8f", 0.1057, -0.015, 0.3356], ["C", "8f", 0.1151, 0.076, 0.1134], ["C", "8f", 0.1553, 0.2572, 0.4399], ["H", "8f", 0.063, 0.3404, 0.0251], ["H", "8f", 0.1085, 0.2157, 0.3073], ["H", "8f", 0.0618, 0.1995, 0.8074], ["H", "8f", 0.1374, 0.44, 0.4674], ["H", "8f", 0.1598, -0.1515, 0.353], ["H", "8f", 0.1916, 0.3988, 0.4222], ["H", "8f", 0.187, 0.0321, 0.4692], ["O", "8f", 0.1919, 0.2608, 0.0675], ["O", "8f", 0.2395, 0.0772, 0.6494], ["N", "8f", 0.014, 0.2392, 0.4382], ["N", "8f", 0.0324, 0.0468, 0.6618], ["N", "8f", 0.0911, 0.1147, 0.3879], ["N", "8f", 0.1864, 0.0858, 0.1103], ["Cl", "8f", 0.1657, 0.2581, 0.7276]], "relaxed_in": "r²SCAN+rVV10", "starting_structure": "a measured one from the Crystallography Open Database"}, "ground_state": {"method": "r²SCAN+rVV10", "program": "our DFT code", "energy_above_hull_meV_per_atom": 422, "magnetic_order": "none"}, "run_times": {"this_property": ["Our DFT code, r²SCAN+rVV10 single point with Bader charges (80 atoms, 60 k-points): 55 s on 16 vCPUs (Intel Xeon)."]}}